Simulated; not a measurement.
{"formula": "BaSnGe3O9", "space_group": "P-6c2", "property": "spin–orbit splittings at the band edges", "method": {"name": "r²SCAN with spin–orbit coupling", "program": "dft", "known_error": "In our tests on 11 semiconductors with no atom heavier than tellurium, r²SCAN's split-off energies were typically 5% under the measured ones (in Carrier and Wei, arXiv:cond-mat/0403409), while its gaps are usually too narrow, and its spin splittings have had only one test against measurement (Sakano et al., arXiv:1205.3005)."}, "notes": ["The bands, and so the gap, were made self-consistent with spin–orbit coupling, with no atom moved.", "The remaining notes are on the crystal's structure and ground state.", "The gap in r²SCAN is typically 20 to 30% too narrow, by our tests."], "values": {"r²SCAN_gap_without_the_coupling_eV": 3.72, "r²SCAN_gap_with_the_coupling_eV": 3.71, "valence_top_at": "K", "conduction_bottom_at": "Γ", "valence_spin_splitting_meV": 7, "conduction_spin_splitting_meV": 0, "conduction_spin_splitting_coefficient_α_eV_Å": "under 0.05"}, "structure": {"cell": {"a": 6.927, "c": 10.302}, "sites": [["Ba", "2a", 0, 0, 0], ["Sn", "2c", "1/3", "2/3", 0], ["Ge", "6k", 0.4453, 0.0389, 0.25], ["O", "6k", 0.3979, 0.268, 0.25], ["O", "12l", 0.0989, 0.4092, 0.1091]], "relaxed_in": "r²SCAN", "starting_structure": "a measured one from the Crystallography Open Database"}, "ground_state": {"method": "r²SCAN", "program": "dft", "energy_above_hull_meV_per_atom": 7, "magnetic_order": "none"}, "notes_on_the_results": {"notes": ["Without the coupling, neither edge is a threefold level that lies clear of the other bands, so no split-off energy is given.", "Spins at the valence edge: the band's two branches lie 7.4 meV apart. The edge is a valley away from the k-points at which time reversal makes them meet, so it has no linear coefficient.", "Spins at the conduction edge: the band's two branches lie within 1 meV of each other. Near Γ they have no splitting that is linear in k, or one with a coefficient under 0.05 eV Å."]}, "run_times": {"this_property": ["r²SCAN+SOC single point with band energies (28 atoms, 48 k-points, with a search for the band edges over many further k-points): 97 s on 16 vCPUs (AMD EPYC)."]}}